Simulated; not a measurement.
{"formula": "Hf6PtBi2", "space_group": "P-62m", "property": "electric field gradients and quadrupole couplings", "method": {"name": "r²SCAN", "program": "dft", "known_error": "These runs use's own PAW data, which differ from the ground state's."}, "notes": ["Spin–orbit coupling is left out, which can move the gradients at and beside Hf, Pt and Bi. In our tests it moved some heavy elements' by next to nothing, and Bi's in Bi₂Se₃ by over half.", "We haven't compared a gradient at Pt with measurement, so the known error doesn't cover it."], "caution": "Some of these results are doubtful; see the notes after them.", "structure": {"cell": {"a": 7.87, "c": 3.684}, "sites": [["Hf", "3f", 0.3962, 0, 0], ["Hf", "3g", 0.7528, 0, 0.5], ["Pt", "1a", 0, 0, 0], ["Bi", "2d", "1/3", "2/3", 0.5]], "relaxed_in": "r²SCAN", "starting_structure": "a calculated one from the Open Quantum Materials Database"}, "values": {"sites": {"Hf1": {"Vzz_1e21_V_per_m2": 17.3, "asymmetry": 0.9, "isotope": "177Hf", "quadrupole_coupling_size_MHz": 1410, "highest_NQR_line_MHz": 276}, "Hf2": {"Vzz_1e21_V_per_m2": -11.8, "asymmetry": 0.85, "isotope": "177Hf", "quadrupole_coupling_size_MHz": 964, "highest_NQR_line_MHz": 191}, "Pt": {"Vzz_1e21_V_per_m2": 25.5, "asymmetry": 0.0}, "Bi": {"Vzz_1e21_V_per_m2": -2.28, "asymmetry": 0.0, "Vzz_axis": "along c", "isotope": "209Bi", "quadrupole_coupling_size_MHz": 23.3, "highest_NQR_line_MHz": 3.88}}}, "ground_state": {"method": "r²SCAN", "program": "dft", "energy_above_hull_meV_per_atom": 0, "magnetic_order": "none"}, "notes_on_the_results": {"notes": ["The gradients are for atoms at rest. Vzz is the tensor's principal value of largest size. A coupling is the size of eQVzz/h, for the isotope's tabulated quadrupole moment Q (Stone, IAEA, INDC(NDS)-0833, 2021, and for Bi arXiv:2503.19488). A site's number counts its element's sites in the structure's order.", "By Löwdin's projections in the DFT code, Bi's p orbital along the axis of Vzz holds 1.20 electrons, and the two across it 1.23 each on average. These counts move charge from anions to cations, so they compare only between sites with like neighbours, and to about 0.03 electron. In our tests an imbalance of under 0.2 electron followed the gradient poorly.", "The gradient at Pt is what is left of large parts that cancel.", "At Hf1, Hf2 and Pt, a coarser mesh of k-points may change the gradient by up to a quarter, or by 0.04 × 10²¹ V/m² where it is small.", "Where the asymmetry is near 1, Vzz's sign and axis say little."]}, "run_times": {"this_property": ["r²SCAN single point with electric field gradients (9 atoms, 2,662 k-points): 1.7 min on 4 vCPUs (Intel Xeon).", "r²SCAN single point with electric field gradients on a coarser k-mesh as a check (9 atoms, 1,088 k-points): 79 s on 4 vCPUs (Intel Xeon).", "r²SCAN single point (9 atoms, 686 k-points): 50 s on 4 vCPUs (AMD EPYC).", "Together these used 15 vCPU-minutes."]}}